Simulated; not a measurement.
{"formula": "Sr2Pd3Zn", "space_group": "P6_3/mmc", "property": "plasma frequency and Fermi velocity", "method": {"name": "r²SCAN", "program": "The DFT code and BoltzTraP2 26.3.1", "known_error": "In our tests on 28 metals, its plasma frequencies missed the measured ones by 13% in the median and were mostly too high, most of all in the magnets Fe and FeSn, at 1.7 and 2.6 times the measured."}, "notes": ["BoltzTraP2 interpolated the bands from 16856 irreducible k-points. The sums over the Fermi surface are at 300 K, without spin–orbit coupling. The plasma frequency is Drude's, unscreened. All electrons are taken to have one mean free path λ, which isn't calculated. Correlations that make electrons heavier are left out."], "values": {"plasma_frequency_eV": 3.35, "rms_fermi_velocity_1e5_m_per_s": 4.68, "resistivity_times_mean_free_path_1e-16_ohm_m2": 23.8, "lowest_plasma_frequency_eV": 3.27, "highest_plasma_frequency_eV": 3.52, "resistivity_times_mean_free_path_along_best_axis_1e-16_ohm_m2": 21.3, "resistivity_times_mean_free_path_along_worst_axis_1e-16_ohm_m2": 25.2}, "structure": {"cell": {"a": 5.734, "c": 8.618}, "sites": [["Sr", "4f", "1/3", "2/3", 0.0621], ["Pd", "6h", 0.8355, 0.671, 0.25], ["Zn", "2a", 0, 0, 0]], "relaxed_in": "r²SCAN", "starting_structure": "a calculated one from the Alexandria database"}, "ground_state": {"method": "r²SCAN", "program": "dft", "energy_above_hull_meV_per_atom": 31, "magnetic_order": "none"}, "notes_on_the_results": {"notes": ["The plasma frequency is 3.27 eV in the ab plane and 3.52 along c, with a root mean square of 3.35. On their own k-mesh, these sums have 0.40 states per eV and atom at the Fermi level.", "The resistivity times λ is 25.2 × 10⁻¹⁶ Ω m² in the ab plane and 21.3 along c, with a harmonic mean of 23.8."]}, "run_times": {"this_property": ["r²SCAN single point with band energies (12 atoms, 245 k-points, bands at 40 k-points): 15 s on 4 vCPUs (AMD EPYC).", "r²SCAN single point with band energies, 39 runs (12 atoms, 245 k-points): from 14 s (bands at 95 k-points) to 71 s (bands at 1,053 k-points) on 16 vCPUs (AMD EPYC), summing to 23 min.", "BoltzTraP2, band interpolation and Boltzmann transport, 6 runs (12 atoms, 5 bands): from 6 s (95 irreducible k-points) to 2.1 min (3,072 irreducible k-points) on 4 vCPUs (AMD EPYC), summing to 2.8 min.", "BoltzTraP2, band interpolation and Boltzmann transport, 2 runs (12 atoms, 5 bands): 7.8 min (8,228 irreducible k-points) and 45 min (16,856 irreducible k-points) on 32 vCPUs (AMD EPYC).", "Together these used 34 vCPU-hours."]}}